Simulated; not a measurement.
{"formula": "Ni2ZnIn", "space_group": "Fm-3m", "property": "Bader charges", "method": {"name": "r²SCAN, with Bader's analysis of the density", "program": "our DFT code", "known_error": "In our tests on over 100 crystals, our DFT code's and VASP's mean charges of an element differed by 0.01 e in the median, and by about 0.3 e at most, in perchlorates, where our DFT code's match a calculation with all the electrons."}, "notes": ["A Bader charge is not an oxidation state: in a salt it's usually smaller, and in an alloy it also counts how the atoms share the space.", "Our own script averages the atoms' charges, and gives any maximum of the density on a bond between two like atoms of a non-metal or metalloid to those atoms.", "Electrons between the atoms, as in an electride, count as an atom's unless the density has a maximum there."], "structure": {"cell": {"a": 5.981}, "sites": [["Ni", "8c", 0.25, 0.25, 0.25], ["Zn", "4a", 0, 0, 0], ["In", "4b", 0.5, 0.5, 0.5]], "relaxed_in": "r²SCAN", "starting_structure": "a calculated one from the Alexandria database"}, "values": {"mean_charges_e": {"Ni": -0.31, "Zn": 0.22, "In": 0.39}, "mean_basin_volumes_Å3": {"Ni": 13.0, "Zn": 12.2, "In": 15.3}}, "ground_state": {"method": "r²SCAN", "program": "our DFT code", "energy_above_hull_meV_per_atom": 82, "magnetic_order": "none"}, "run_times": {"this_property": ["Our DFT code, r²SCAN single point with Bader charges (4 atoms, 16×16×16 k-mesh): 19 s on 4 vCPUs (AMD EPYC)."]}}